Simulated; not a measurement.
{"formula": "HfTiNb14", "space_group": "Cmmm", "property": "electric field gradients and quadrupole couplings", "method": {"name": "r²SCAN", "program": "dft", "known_error": "In our tests on 74 crystals, 83 quadrupole couplings of various elements lay typically 10% from the measured ones, and within 25% four times in five, though small ones can be far off."}, "notes": ["Spin–orbit coupling is left out, which can move the gradients at and beside Hf. In our tests it moved some heavy elements' by next to nothing, and Bi's in Bi₂Se₃ by over half."], "caution": "Some of these results are doubtful; see the notes after them.", "values": {"sites": null}, "structure": {"cell": {"a": 6.634, "b": 9.484, "c": 9.253}, "sites": [["Hf", "2a", 0, 0, 0], ["Ti", "2b", 0.5, 0, 0], ["Nb", "2c", 0.5, 0, 0.5], ["Nb", "2d", 0, 0, 0.5], ["Nb", "4e", 0.25, 0.25, 0], ["Nb", "4f", 0.25, 0.25, 0.5], ["Nb", "8n", 0, 0.2502, 0.246], ["Nb", "8o", 0.2532, 0, 0.2597]], "relaxed_in": "r²SCAN", "starting_structure": "a calculated one from the Alexandria database"}, "ground_state": {"method": "r²SCAN", "program": "dft", "energy_above_hull_meV_per_atom": 29, "magnetic_order": "none"}, "notes_on_the_results": {"notes": ["The gradients are for atoms at rest. Vzz is the tensor's principal value of largest size, in 10²¹ V/m², and η its asymmetry. C_Q is the size of eQVzz/h, for ⁹³Nb, which has spin 9/2 and Q = −320 mb (Stone, IAEA, INDC(NDS)-0833, 2021). A site's number counts its element's sites in the structure's order. None is given as a value, since a gradient at Nb didn't settle.", "At Nb1, Vzz = −2.55 along b and η = 0.61, so ⁹³Nb has C_Q = 19.7 MHz and its highest NQR line at 3.19 MHz.", "At Nb2, Vzz = +2.52 along c and η = 0.85, so ⁹³Nb has C_Q = 19.5 MHz and its highest NQR line at 3.05 MHz.", "At Nb3, Vzz = +2.23 at 79° to its shortest bond (to Nb) and η = 0.10, so ⁹³Nb has C_Q = 17.3 MHz and its highest NQR line at 2.88 MHz. A coarser mesh of k-points changes it by 5%.", "The gradient at Nb4 didn't settle, since its Vzz of about −0.45 changes by 0.13 on a coarser mesh of k-points.", "At Nb5, Vzz = +1.36 at 36° to its shortest bond (to Nb) and η = 0.19, so ⁹³Nb has C_Q = 10.5 MHz and its highest NQR line at 1.75 MHz.", "At Nb6, Vzz = +3.06 at 27° to its shortest bond (to Nb) and η = 0.89, so ⁹³Nb has C_Q = 23.7 MHz and its highest NQR line at 3.68 MHz.", "By Löwdin's projections, Nb1's d orbitals hold 4.41 electrons, and dxy + dx²−y² − (dxz + dyz)/2 − dz² is +0.09, with z along the axis of Vzz; Nb2's d orbitals hold 4.39 electrons, and dxy + dx²−y² − (dxz + dyz)/2 − dz² is −0.07, with z along the axis of Vzz; Nb6's d orbitals hold 4.37 electrons, and dxy + dx²−y² − (dxz + dyz)/2 − dz² is −0.03, with z along the axis of Vzz. These counts move charge from anions to cations, so they compare only between sites with like neighbours, and to about 0.03 electron. A positive imbalance makes Vzz more positive, but uneven p orbitals, which aren't counted, often outweigh it.", "Vzz at other sites: Hf −2.88 (with η = 0.83, so of unsure sign), Ti −0.63.", "At another element's site that isn't called unsure, a coarser mesh of k-points may change the gradient by up to a quarter, or by 0.04 × 10²¹ V/m² where it is small."]}, "run_times": {"this_property": ["r²SCAN single point with electric field gradients, 2 runs (16 atoms): 18 s (360 k-points) and 39 s (847 k-points) on 16 vCPUs (Intel Xeon).", "r²SCAN single point (16 atoms, 768 k-points): 47 s on 16 vCPUs (Intel Xeon).", "Together these used 28 vCPU-minutes."]}}